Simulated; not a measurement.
{"formula": "DyMo6S8", "space_group": "R-3", "property": "optical response and colour of a metal", "method": {"name": "r²SCAN", "program": "our DFT code", "known_error": "In our tests on 21 metals, its reflectance near 633 nm missed the measured one by 4 percentage points in the median, but by 19 to 28 in copper, TiN and AuAl₂, and in an earlier test by 38 in VN."}, "notes": ["The spectrum is that of independent particles, without local fields or spin–orbit coupling. The free electrons' damping isn't calculated, but taken as 0.1 eV. The transitions between bands are smeared by 0.1 eV, and their lifetimes, which would smooth peaks and dips, are left out.", "A reflectance is a flat surface's at normal incidence, and the colour is that of its mirror reflection in daylight. They and ε are means over polarisations. The film is free-standing and has that mean ε, and the sunlight is AM1.5G. The sphere is far smaller than the wavelength, and a value for a range is a mean over photon energy. The dip is the lowest clear local minimum from 390 to 750 nm, and its place is only rough.", "The 4f electrons of Dy are held in the core, so every transition from or to them is missing.", "The lowest plasmon is taken as the first energy at which ε₁ rises through zero with an ε₂ under 2, or under 5 if that zero is sharp. The strongest peak of energy loss can lie far higher. Over 8 eV ε₁ often grazes zero, so the plasmon can be many eV wide, and another zero could have counted. Its energy hasn't been tested against measurement.", "The remaining notes are on the crystal's structure and ground state.", "Dy is calculated as trivalent, with its 4f electrons held in the core, so their moment and levels are left out. Its PAW file is pslibrary's, regenerated with an added f projector that was set by agreement with VASP."], "values": {"unscreened_plasma_energy_of_free_electrons_eV": 1.48, "least_unscreened_plasma_energy_over_polarisations_eV": 1.0, "polarisation_of_plasmon_and_onset": "along c", "lowest_plasmon_eV": 21.7, "interband_onset_eV": null, "reflectance_percent": {"450 nm": 40, "550 nm": 46, "633 nm": 46, "650 nm": 45}, "permittivity_at_633_nm": {"ε1": 22, "ε2": 13}, "dip_in_reflectance": {"wavelength_nm": 460, "reflectance_percent": 39}, "interband_ε2": {"0.5 eV": 7.6, "0.75 eV": 3.1, "1 eV": 2.2, "1.25 eV": 1.7, "1.5 eV": 4.7, "2 eV": 15, "3 eV": 14, "5 eV": 12}, "colour_CIELAB": {"L*": 73, "a*": -1, "b*": 6, "C*": 6}, "sunlight_absorbed_by_an_opaque_piece_percent": 60, "daylight_through_a_10_nm_film_percent": 25, "width_of_hyperbolic_range_eV": 0.0, "absorption_of_a_small_sphere_in_water_um2_per_um3": {"400 to 700 nm": 8.0, "700 to 1350 nm": 1.1}, "mean_interband_ε2_from_800_to_2500_nm": 3.0}, "structure": {"cell": {"a": 9.125, "c": 11.322}, "sites": [["Dy", "3a", 0, 0, 0], ["Mo", "18f", 0.0179, 0.1757, 0.4024], ["S", "6c", 0, 0, 0.2383], ["S", "18f", 0.0022, 0.6221, 0.7489]], "relaxed_in": "r²SCAN", "starting_structure": "a calculated one from the Materials Project"}, "ground_state": {"method": "r²SCAN", "program": "our DFT code", "energy_above_hull_meV_per_atom": 0, "magnetic_order_without_4f_moments": "none"}, "notes_on_the_results": {"notes": ["The free electrons' plasma energy is 1.48 eV (1.0 across c and 2.1 along c). The plasmon is given for light polarised along c, where the crystal conducts best. That polarisation's ε₁ first rises through zero at 0.54 eV, but with an ε₂ of 5.2 that is too damped to count as a plasmon. The lowest zero that is sharp, or has little loss, is the plasmon at 21.70 eV.", "Up to 8 eV, the mean ε₂ of the transitions between bands has local peaks of 17 at 2.2 eV and 15 at 3.6 eV. For light polarised along c, the ε₂ of the transitions between bands is already over 1 at 0.3 eV, the lowest energy that is looked at, so no onset is given. A clear window, in which it stays under 1 just above the plasmon, is looked for only where the plasmon lies under 5 eV.", "At 633 nm, depending on the polarisation, it reflects 48% across c and 43% along c, a contrast of 5 points.", "Between 0.5 and 5 eV, a small sphere of it in water absorbs with its most prominent peak at 0.52 eV, where its cross-section for each volume is 5.4 μm² per μm³ and ε is −1.5 + 5.7i for the polarisation that absorbs most. By 5 eV that cross-section has risen further, to 38. The sphere's plasmon needs ε₁ near −3.5 and a small ε₂.", "From 4.88 eV to 5.71 eV, ε₁ is negative for one polarisation and positive for another, and that is the widest of several such stretches. But to count as hyperbolic it has to be larger in size than ε₂ in both, and no such range is 0.05 eV wide. Within that stretch it comes nearest at 5.31 eV, where ε is 1.2 + 12i across c and −1.2 + 12i along c.", "The remaining notes are on the crystal's structure and ground state.", "The ground state's Fermi level lies about 0.2 eV below a gap of about 1.1 eV, with 1 hole between them for every 15 atoms."]}, "run_times": {"this_property": ["Our DFT code, r²SCAN single point with independent-particle optics (15 atoms, 250 k-points, 115 empty bands): 56 min on 16 vCPUs (AMD EPYC)."]}}